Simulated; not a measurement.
{"formula": "Rb2CaH4", "space_group": "I4/mmm", "property": "electric field gradients and quadrupole couplings", "method": {"name": "r²SCAN", "program": "dft", "known_error": "In our tests on 74 crystals, 83 quadrupole couplings of various elements lay typically 10% from the measured ones, and within 25% four times in five, though small ones can be far off."}, "notes": ["The gradients are for atoms at rest. Vzz is the tensor's principal value of largest size. A coupling is the size of eQVzz/h, for the isotope's tabulated quadrupole moment Q (Stone, IAEA, INDC(NDS)-0833, 2021). A site's number counts its element's sites in the structure's order.", "Our tests had no ²H.", "The remaining notes are on the crystal's structure and ground state.", "The gap in r²SCAN is typically 20 to 30% too narrow, by our tests."], "structure": {"cell": {"a": 4.481, "c": 14.778}, "sites": [["Rb", "4e", 0, 0, 0.3524], ["Ca", "2a", 0, 0, 0], ["H", "4c", 0, 0.5, 0], ["H", "4e", 0, 0, 0.1558]], "relaxed_in": "r²SCAN", "starting_structure": "a measured one, of the deuterated compound, from the Crystallography Open Database"}, "values": {"sites": {"Rb": {"Vzz_1e21_V_per_m2": -1.21, "asymmetry": 0.0, "Vzz_axis": "along c (towards a neighbouring H)", "isotope": "87Rb", "quadrupole_coupling_size_MHz": 3.91, "highest_NQR_line_MHz": 1.96}, "Ca": {"Vzz_1e21_V_per_m2": -0.127, "asymmetry": 0.0, "isotope": "43Ca", "quadrupole_coupling_size_MHz": 0.125, "highest_NQR_line_MHz": 0.027}, "H1": {"Vzz_1e21_V_per_m2": 0.43, "asymmetry": 0.02, "isotope": "2H", "quadrupole_coupling_size_MHz": 0.03, "highest_NQR_line_MHz": 0.022}, "H2": {"Vzz_1e21_V_per_m2": 0.2, "asymmetry": 0.0, "isotope": "2H", "quadrupole_coupling_size_MHz": 0.014, "highest_NQR_line_MHz": 0.01}}}, "ground_state": {"method": "r²SCAN", "program": "dft", "energy_above_hull_meV_per_atom": 4, "magnetic_order": "none"}, "run_times": {"this_property": ["r²SCAN single point with electric field gradients (7 atoms, 243 k-points): 4 s on 4 vCPUs (AMD EPYC)."]}}